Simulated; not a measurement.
{"formula": "Sc3Hf3FeBi2", "space_group": "P-62m", "property": "magnetic ground state among collinear orders", "method": {"name": "r²SCAN", "program": "dft", "known_error": "On metals of V to Ni other than oxides and halides in our tests, it told rightly whether a magnet has a net moment or is an antiferromagnet in 82 of 96, made strong magnets' net moments 14% too large on average, and gave moments to 13 of 22 that have no magnetic order. Its competing phases and elements may have used any of our builds. Put on one zero, their energies agreed within 0.13 meV per atom in nine of ten, but about one magnetic run in fifty ended in another state."}, "notes": ["The moments are spins alone, and a site's is that within a sphere whose radius is about 0.4 of its atom's shortest bond.", "The values with spin–orbit coupling rest on a further run, with no atom moved and the spins started along c. All the others leave it out.", "The polarisation is averaged over about 0.1 eV.", "Moments that are too large can reverse the polarisation's sign, as they do in iron.", "r²SCAN puts the magnetic metals Cr, Fe and Co too low in energy beside many of their compounds, so one that has been made can seem unstable, most of all where that element is among its competing phases.", "In our tests r²SCAN made most magnetic metals' net moments too large, a few by over half. A weak moment can be several times too large, and even a large one may not be real."], "caution": "Some of these results are doubtful; see the notes after them.", "values": {"magnetic_order": "ferromagnetic", "kind_of_order_is_decided_in_this_method": true, "net_moment_μB_per_formula_unit": 3.12, "magnetisation_T": 0.18, "site_moments_μB": {"Sc": 0.15, "Fe": 2.24}, "spin_polarisation_at_fermi_level_percent": 49, "with_spin_orbit": {"sizes_of_spin_moments_μB": {"Fe": 2.24}, "net_spin_moment_μB_per_formula_unit": 3.1}, "without_it_on_the_same_k_points": {"sizes_of_spin_moments_μB": {"Fe": 2.25}, "net_spin_moment_μB_per_formula_unit": 3.11}, "list_of_orders": [{"order": "parallel spins", "energy_meV_per_magnetic_atom": 0}, {"order": "spins opposed in none of the Fe–Fe pairs at 3.97 Å and 1/3 at 7.71 Å", "energy_meV_per_magnetic_atom": 25}, {"order": "spins opposed in none of the Fe–Fe pairs at 3.97 Å and 2/3 at 7.71 Å", "energy_meV_per_magnetic_atom": 52}, {"order": "spins opposed in all of the Fe–Fe pairs at 3.97 Å and none at 7.71 Å", "energy_meV_per_magnetic_atom": 147}]}, "structure": {"cell": {"a": 7.714, "c": 3.968}, "sites": [["Sc", "3f", 0.389, 0, 0], ["Hf", "3g", 0.7762, 0, 0.5], ["Fe", "1a", 0, 0, 0], ["Bi", "2d", "1/3", "2/3", 0.5]], "relaxed_in": "r²SCAN", "starting_structure": "a calculated one from the Open Quantum Materials Database"}, "ground_state": {"method": "r²SCAN", "program": "dft", "energy_above_hull_meV_per_atom": 66}, "notes_on_the_results": {"notes": ["By their coarse meshes of k-points, the list's energies can be several meV off.", "This is the lowest state found from ten collinear starts. The list's distances and energies, per Fe, are from rougher runs with fewer k-points, on the structure relaxed from parallel spins. With the full k-points, and relaxed only where that promised a gain, the best other state of short period (spins opposed in none of the pairs at 3.97 Å and 2/3 at 7.71 Å) lies 51 meV per Fe higher. An order that turns over less often, as with two layers up and two down, or unevenly, as with one spin in four, lies closer to parallel spins, at +24 meV per Fe with the full k-points, but isn't counted as the best other state. The list leaves out further states, from +158 up."]}}